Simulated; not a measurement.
{"formula": "U3Au3Sn4", "space_group": "I-43d", "property": "relaxed structure and formation energy", "method": {"name": "r²SCAN", "program": "dft", "known_error": "On compounds of Pa to Cm in our tests, with or without rVV10, it missed over 50 measured formation enthalpies by 0.07 to 0.08 eV per atom and 147 volumes by 2.2% on average. Its competing phases and elements may have used any of our builds. Put on one zero, their energies agreed within 0.13 meV per atom in nine of ten, but about one magnetic run in fifty ended in another state."}, "notes": ["A learned potential took the relaxation's first steps, and DFT finished it. No distortion of lower symmetry was looked for, except any that an order of spins or orbitals brings, so the crystal may be unstable against one.", "In our tests the cohesive energies of 22 transition metals missed by 0.4 eV per atom on average, and a compound carries its elements' errors in proportion.", "In our tests the cohesive energies of Th to Cm missed by up to 1 eV per atom.", "The states at the Fermi level are averaged over about 0.1 eV.", "The formation energy is relative to α-U, fcc Au and grey Sn.", "Our list of phases has no other structure of this formula, so none was compared.", "r²SCAN puts grey tin, the reference for Sn, about 0.1 eV per atom too far below white tin, the metal (against the real difference in Mehl et al., arXiv:2010.07168). So a metal's formation energy can be about 0.1 eV too high for each Sn atom, as our fit to measured intermetallics also finds, with a wide scatter. That changes its energy above the hull only where elemental Sn is a competing phase.", "A partly filled 5f shell has several states in r²SCAN, and a calculation can end in one that is up to 0.1 eV per atom above the lowest, with another gap and another ranking of the magnetic orders. In our tests, r²SCAN's volumes for metals with moments on uranium ran from 4% too small to 7% too large.", "The moments on uranium are the spins alone, without the orbital moment, which opposes the spin and is usually as large or larger. The real moments on uranium, and their order, may be quite different, and in many such metals they vanish.", "Uranium has no stable isotope, so this crystal is radioactive.", "DFT can miss strong correlation in the 5f bands of uranium, so the real states at the Fermi level may be quite different.", "r²SCAN can give a metal moments that are too large, or that the real one lacks, and can choose the wrong order."], "caution": "Some of these results are doubtful; see the notes after them.", "structure": {"cell": {"a": 9.988}, "sites": [["U", "12a", 0.375, 0, 0.25], ["Au", "12b", 0.875, 0, 0.25], ["Sn", "16c", 0.0879, 0.0879, 0.0879]], "relaxed_in": "r²SCAN", "before_relaxation": {"source": "a calculated one from the Materials Project", "space_group": "I-43d", "cell": {"a": 9.91}, "sites": [["U", "12a", 0.375, 0, 0.25], ["Au", "12b", 0.875, 0, 0.25], ["Sn", "16c", 0.0946, 0.0946, 0.0946]]}}, "values": {"formation_energy_eV_per_atom": -0.405, "energy_above_hull_meV_per_atom": 0, "cohesive_energy_eV_per_atom": 4.38, "band_gap_eV": 0.0, "states_at_fermi_level_per_eV_per_atom": 0.59, "unenhanced_sommerfeld_coefficient_mJ_per_K2_per_mol_of_atoms": 1.4, "density_g_per_cm3": 11.86, "volume_Å3_per_atom": 24.91, "magnetic_order": "antiferromagnetic", "kind_of_order_is_decided_in_this_method": true, "net_moment_μB_per_formula_unit": 0.0, "formation_energy_with_spin_orbit_eV_per_atom": -0.42, "band_gap_with_spin_orbit_eV": 0.0, "states_at_fermi_level_with_spin_orbit_per_eV_per_atom": 0.69, "dimensions_of_bonding": 3, "is_polar": false, "nearest_neighbours_Å": {"Au–Sn": 2.81, "U–Au": 3.06}, "neighbours": {"U": "4 Au at 3.06 Å and 8 Sn (4 at 3.41 and 4 at 3.51 Å)", "Au": "4 Sn at 2.81 Å and 4 U at 3.06 Å", "Sn": "3 Au at 2.81 Å and 6 U (3 at 3.41 and 3 at 3.51 Å)"}, "shortest_distances_of_other_pairs_Å": {"Sn–Sn": 3.68}, "lowest_mixture_of_other_formulas": [{"formula": "USn2", "space_group": "Cmmm", "share_of_atoms": 0.45, "formation_energy_eV_per_atom": -0.316, "structure_is_by_analogy": true}, {"formula": "UAu2Sn", "space_group": "I4/mmm", "share_of_atoms": 0.4, "formation_energy_eV_per_atom": -0.437, "structure_is_from": "the Materials Project"}, {"formula": "UAu2", "space_group": "P6/mmm", "share_of_atoms": 0.15, "formation_energy_eV_per_atom": -0.482, "structure_is_from": "the Materials Project"}], "energy_above_that_mixture_meV_per_atom": -16}, "measured": ["Measured: Sommerfeld coefficient 84 mJ/(K²·mol of atoms) (Y3Au3Sb4 type, polycrystal, C/T extrapolated to 0 K including low-temperature upturn).", "Measured: band gap 0 eV (Y3Au3Sb4 type, a metal, no gap)."], "notes_on_the_results": {"notes": ["The values with spin–orbit coupling rest on a further run, with no atom moved and the spins started along c. All the others leave it out. With Pa to Cm we haven't tested the coupling's effect on the formation energy against measurement, and it can differ much between functionals and between programs. The coupling's change in the states at the Fermi level is only rough, above all near a band's edge, since its tetrahedra aren't corrected for the bands' curvature.", "The hull is built from a list of measured and predicted phases of these elements, in the same method. Most of those were relaxed by a learned potential and then loosely by DFT, which in a few left the potential's cell as it was. Where a further search of such a phase's structure and magnetic order ended lower and lowers the hull, that result counts.", "The relaxed crystal is itself among the listed phases, one from the Materials Project, and the Materials Project or the COD lists a sample in its space group.", "A distortion to a lower symmetry strains the crystal by up to 0.7% and shifts atoms by up to 0.02 Å, which is averaged out in the structure that is given."]}, "run_times": {"relaxation_and_ground_state": ["r²SCAN single point, 3 runs (20 atoms, spin-polarised): from 2.4 min (3×3×3 k-mesh) to 5.4 min (4×4×4 k-mesh, light settings) on 4 vCPUs (AMD EPYC), summing to 11 min.", "r²SCAN single point, 7 runs (spin-polarised): from 2.0 min (20 atoms, 4×4×4 k-mesh, light settings) to 82 min (40 atoms, 32 k-points, light settings) on 16 vCPUs (AMD EPYC), summing to 2.0 h.", "r²SCAN single point, 2 runs (spin-polarised): 16 min (20 atoms, 6×6×6 k-mesh) and 40 min (40 atoms, 32 k-points, light settings) on 32 vCPUs (AMD EPYC).", "r²SCAN relaxation, 2 runs (20 atoms, 5×5×5 k-mesh, spin-polarised): 5.5 min (6 steps) and 56 min (7 steps) on 16 vCPUs (AMD EPYC).", "r²SCAN relaxation, 4 runs (20 atoms, spin-polarised): from 23 min (6×6×6 k-mesh, 3 steps) to 3.5 h (6×6×6 k-mesh, 5 steps) on 32 vCPUs, summing to 6.1 h.", "r²SCAN single point (20 atoms, 4×4×4 k-mesh, light settings): 23 s on 4 vCPUs (AMD EPYC).", "r²SCAN single point, 4 runs (spin-polarised, light settings): from 41 s (20 atoms, 4×4×4 k-mesh) to 7.2 min (40 atoms, 32 k-points) on 16 vCPUs (AMD EPYC), summing to 16 min.", "r²SCAN single point, with its SCF unconverged, 3 runs (spin-polarised): from 8.4 min (20 atoms, 4×4×4 k-mesh, light settings) to 14 min (40 atoms, 32 k-points, light settings) on 16 vCPUs (AMD EPYC), summing to 35 min.", "r²SCAN relaxation, with its SCF unconverged, 5 runs (20 atoms, spin-polarised): from 6.4 min (5×5×5 k-mesh) to 34 min (6×6×6 k-mesh) on 16 vCPUs (AMD EPYC), summing to 93 min.", "r²SCAN single point with band energies (20 atoms, 6×6×6 k-mesh, bands at 274 k-points, spin-polarised): 13 min on 16 vCPUs (AMD EPYC).", "r²SCAN single point with density of states (20 atoms, 36 k-points, 288-point k-mesh for the density of states, spin-polarised): 3.1 min on 16 vCPUs (AMD EPYC).", "r²SCAN+SOC single point with density of states (20 atoms, 36 k-points, 288-point k-mesh for the density of states): 6.8 min on 16 vCPUs (AMD EPYC).", "Together these used 316 vCPU-hours."]}}